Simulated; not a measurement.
{"material": "GaN with Mg on 4.17% of the cation sites and Nb on 2.08% of the cation sites, stress-free", "series": ["GaN with 2 X on cation sites and 1 Nb on cation sites, in a cell of 48 formula units, stress-free: the element X changes", "GaN with 2 Mg on cation sites and 1 X on cation sites, in a cell of 48 formula units, stress-free: the element X changes", "GaN with 2n Mg on cation sites and n Nb on cation sites, in a cell of 48 formula units, stress-free: the number n changes"], "method": "Plane-wave PAW DFT in our DFT code, with static nuclei, in a neutral periodic cell of 48 formula units, Ga45Mg2NbN48. Structures were searched with the learned potential PET-MAD, which also proposed the steps, and relaxed on r²SCAN+rVV10's forces at the k-point (¼, ¼, ¼). Values in r²SCAN, PBEsol and LDA are each relaxed again in that functional, on its own lattice, and HSE06's are single points on the r²SCAN+rVV10 structures. Energies, gaps and charges are taken on four k-points that include Γ, after a search for lower electronic states, which also tries spin in the main method, and in the others if the gap is narrow. A gap is between the last filled and the first empty level there, a defect's included. The smooth cutoff is centred at 570 eV, or 510 eV in HSE06. The cell's size and c/a are free, and it keeps its hexagonal or cubic shape. The cations are in one fixed quasi-random arrangement. VASP 6.6.1 repeated the r²SCAN+rVV10 points at (¼, ¼, ¼) and 600 eV. Coordinations are Hoppe's effective ones, with their weighted bond lengths. The layered structure is the wurtzite's own cell, relaxed with each column's mean buckling held at zero, so it needn't be a minimum. Rock salt and zinc blende have a quasi-random arrangement of their own. Two cells' levels are lined up by the mean electrostatic potential at their N atoms. There is no vibrational, surface or interface energy.", "known_errors": ["The checks against measurements give mean differences, for r²SCAN+rVV10 unless another method is named. Our marks were set beforehand. A value's is in brackets, and changes between compositions or stresses have to be within 50% of their size, with 80% going the right way.", "The lattice constant a, against AlScN and GaScN films: 0.8% off on 13 values (mark 1%); the changes are 31% off; 9 of 9 go the right way. This met our marks.", "The ratio c/a, against AlScN, AlBN, GaScN and ZnMgO films: 0.9% off on 20 values (mark 1.5%); the changes are 33% off; 12 of 12 go the right way. This met our marks.", "The HSE06 gap, against AlScN, AlBN, AlYN and ZnMgO films: 12% off on 13 values (mark 10%); the changes are 39% off; 7 of 8 go the right way. This missed our marks.", "The dopant's share past which rock salt is lower than wurtzite, against where it first appears in films: 33% off on 4 values (mark 25%). This missed our marks. It's 49% against 35 to 40% in AlScN, 37% against 58% in ZnMgO, and 19% against 30% in AlCrN.", "Other dopants weren't checked, nor the effects of vacancies or strain.", "VASP's r²SCAN+rVV10 differs by 1% on 7 energies (of 339 meV per formula unit on average).", "In undoped crystals, on 33 energies (of 350 meV per formula unit on average), the differences from the RPA are 3% for r²SCAN+rVV10, 5% for r²SCAN, 9% for PBEsol, 6% for LDA and 4% for HSE06.", "A doped cell's stress-free phases are searched twice, the second time harder. So a lower form may remain.", "Another quasi-random arrangement of the dopants changed 36 energies between phases by 5% on average, and 27 meV per formula unit at most."], "energy_over_the_wurtzite_phase_meV_per_formula_unit": {"layered hexagonal (held flat)": {"r²SCAN+rVV10": 431.0, "r²SCAN": 437.3, "PBEsol": 409.9, "LDA": 425.3, "HSE06": 432.2, "r²SCAN+rVV10 in VASP": 433.1, "methods_agree_on_the_sign": "yes"}, "rock salt": {"r²SCAN+rVV10": 793.4, "r²SCAN": 848.7, "PBEsol": 761.7, "LDA": 776.6, "HSE06": 856.3, "r²SCAN+rVV10 in VASP": 793.5, "methods_agree_on_the_sign": "yes"}, "zinc blende": {"r²SCAN+rVV10": 25.6, "r²SCAN": 25.9, "PBEsol": 22.9, "LDA": 22.5, "HSE06": 31.0, "r²SCAN+rVV10 in VASP": 26.4, "methods_agree_on_the_sign": "yes"}}, "lowest_of_these": {"r²SCAN+rVV10": "wurtzite", "r²SCAN": "wurtzite", "PBEsol": "wurtzite", "LDA": "wurtzite", "HSE06": "wurtzite", "r²SCAN+rVV10 in VASP": "wurtzite"}, "changes": {"from": "GaN, stress-free", "the layered hexagonal (held flat) phase's energy over the wurtzite phase's, in meV per formula unit": {"r²SCAN+rVV10": -59.2, "r²SCAN": -58.1, "PBEsol": -58.2, "LDA": -61.7, "HSE06": -57.5, "methods_agree_on_the_sign": "yes"}, "the rock salt phase's energy over the wurtzite phase's, in meV per formula unit": {"r²SCAN+rVV10": -97.9, "r²SCAN": -98.4, "PBEsol": -98.8, "LDA": -104.0, "HSE06": -98.8, "methods_agree_on_the_sign": "yes"}, "the zinc blende phase's energy over the wurtzite phase's, in meV per formula unit": {"r²SCAN+rVV10": 11.9, "r²SCAN": 11.9, "PBEsol": 11.3, "LDA": 11.7, "HSE06": 12.1, "methods_agree_on_the_sign": "yes"}, "the wurtzite phase's gap, in eV": {"r²SCAN+rVV10": -0.04, "r²SCAN": -0.04, "PBEsol": -0.04, "LDA": -0.06, "HSE06": -0.05, "methods_agree_on_the_sign": "yes"}, "the wurtzite phase's last filled and first empty levels, in eV": {"HSE06": [0.03, -0.02]}}, "phases": {"wurtzite": {"search": "PET-MAD relaxed 51 starts, of which 51 kept this phase, and r²SCAN+rVV10 refined 2.", "r²SCAN+rVV10": {"a_A": 3.191, "c_A": 5.183, "c_over_a": 1.624, "mean_u": 0.3774, "least_and_most_buckling_of_a_column_A": [0.59, 0.66], "volume_per_cation_site_A3": 22.85, "by_element": {"Ga": {"coordination": 4.0, "bond_A": 1.945, "bader_charge_e": 1.66}, "Mg": {"coordination": 4.0, "bond_A": 2.039, "bader_charge_e": 1.7}, "Nb": {"coordination": 4.0, "bond_A": 1.95, "bader_charge_e": 2.38}, "N": {"coordination": 4.0, "bond_A": 1.949, "bader_charge_e": -1.68}}}, "r²SCAN": {"a_A": 3.198, "c_A": 5.194}, "PBEsol": {"a_A": 3.196, "c_A": 5.194}, "LDA": {"a_A": 3.166, "c_A": 5.148}, "gap_eV": {"r²SCAN+rVV10": 2.33, "r²SCAN": 2.32, "PBEsol": 1.85, "LDA": 2.07, "HSE06": 3.21}}, "layered hexagonal (held flat)": {"r²SCAN+rVV10": {"a_A": 3.316, "c_A": 4.689, "c_over_a": 1.414, "mean_u": 0.5, "least_and_most_buckling_of_a_column_A": [0.0, 0.0], "volume_per_cation_site_A3": 22.33, "by_element": {"Ga": {"coordination": 3.5, "bond_A": 1.941, "bader_charge_e": 1.7}, "Mg": {"coordination": 4.0, "bond_A": 2.063, "bader_charge_e": 1.71}, "Nb": {"coordination": 4.0, "bond_A": 1.972, "bader_charge_e": 2.4}, "N": {"coordination": 3.6, "bond_A": 1.946, "bader_charge_e": -1.72}}}, "r²SCAN": {"a_A": 3.317, "c_A": 4.73}, "PBEsol": {"a_A": 3.322, "c_A": 4.704}, "LDA": {"a_A": 3.294, "c_A": 4.655}, "gap_eV": {"r²SCAN+rVV10": 1.87, "r²SCAN": 1.84, "PBEsol": 1.38, "LDA": 1.65, "HSE06": 2.7}, "last_filled_and_first_empty_levels'_shifts_from_the_wurtzite_phase_eV": {"HSE06": [0.52, 0.0]}}, "rock salt": {"search": "PET-MAD relaxed 51 starts, of which 51 kept this phase, and r²SCAN+rVV10 refined 2.", "r²SCAN+rVV10": {"a_A": 4.222, "volume_per_cation_site_A3": 18.81, "by_element": {"Ga": {"coordination": 6.0, "bond_A": 2.106, "bader_charge_e": 1.76}, "Nb": {"coordination": 6.0, "bond_A": 2.097, "bader_charge_e": 2.52}, "Mg": {"coordination": 6.0, "bond_A": 2.186, "bader_charge_e": 1.72}, "N": {"coordination": 5.9, "bond_A": 2.108, "bader_charge_e": -1.77}}}, "r²SCAN": {"a_A": 4.231}, "PBEsol": {"a_A": 4.232}, "LDA": {"a_A": 4.194}, "gap_eV": {"r²SCAN+rVV10": 1.17, "r²SCAN": 1.15, "PBEsol": 0.55, "LDA": 0.59, "HSE06": 1.94}, "last_filled_and_first_empty_levels'_shifts_from_the_wurtzite_phase_eV": {"HSE06": [0.12, -1.16]}}, "zinc blende": {"search": "PET-MAD relaxed 51 starts, of which 51 kept this phase, and r²SCAN+rVV10 refined 2.", "r²SCAN+rVV10": {"a_A": 4.506, "volume_per_cation_site_A3": 22.87, "by_element": {"Ga": {"coordination": 4.0, "bond_A": 1.945, "bader_charge_e": 1.65}, "Nb": {"coordination": 4.0, "bond_A": 1.948, "bader_charge_e": 2.37}, "Mg": {"coordination": 4.0, "bond_A": 2.033, "bader_charge_e": 1.69}, "N": {"coordination": 4.0, "bond_A": 1.949, "bader_charge_e": -1.67}}}, "r²SCAN": {"a_A": 4.515}, "PBEsol": {"a_A": 4.514}, "LDA": {"a_A": 4.473}, "gap_eV": {"r²SCAN+rVV10": 1.88, "r²SCAN": 1.87, "PBEsol": 1.4, "LDA": 1.62, "HSE06": 2.76}, "last_filled_and_first_empty_levels'_shifts_from_the_wurtzite_phase_eV": {"HSE06": [0.24, -0.21]}}}, "r²SCAN+rVV10_structure_of_the_wurtzite_phase": {"cell_A": [[9.572, 0.0, 0.0], [0.0, 11.053, 0.0], [0.0, 0.0, 10.365]], "fractional_positions": {"Ga": "0.0007 0.0011 0.9995; 0.1671 0.2503 0.9987; 0.0013 0.1671 0.2506; 0.1663 0.4153 0.2509; 0.0024 0.0001 0.5004; 0.1685 0.2508 0.5000; 0.0008 0.1675 0.7492; 0.1679 0.4170 0.7491; 0.0006 0.4992 0.9990; 0.1666 0.7504 0.9990; 0.0056 0.6644 0.2525; 0.1657 0.9168 0.2521; 0.9999 0.4986 0.5022; 0.1655 0.7517 0.5011; 0.0010 0.6655 0.7490; 0.1674 0.9177 0.7508; 0.3326 0.0009 0.9990; 0.4999 0.2505 0.9995; 0.3321 0.1677 0.2513; 0.4946 0.4120 0.2525; 0.4981 0.2481 0.5015; 0.3346 0.1646 0.7492; 0.3342 0.4990 0.9998; 0.4976 0.7508 0.9931; 0.3275 0.6647 0.2523; 0.4992 0.9226 0.2529; 0.3316 0.5001 0.5022; 0.4953 0.7537 0.5028; 0.3310 0.6655 0.7483; 0.4983 0.9184 0.7499; 0.6668 0.0008 0.9993; 0.8333 0.2489 0.9986; 0.6665 0.1671 0.2510; 0.8387 0.4121 0.2520; 0.6660 0.9997 0.5011; 0.8335 0.2478 0.5011; 0.6648 0.1661 0.7486; 0.8335 0.4167 0.7491; 0.6655 0.4968 0.9936; 0.8358 0.7515 0.9935; 0.8350 0.9236 0.2527; 0.6680 0.4947 0.5044; 0.8387 0.7535 0.5030; 0.6677 0.6663 0.7485; 0.8343 0.9186 0.7495", "Mg": "0.3325 0.0014 0.4998; 0.4988 0.4156 0.7483", "Nb": "0.6669 0.6670 0.2474", "N": "0.0002 0.0009 0.1876; 0.1657 0.2505 0.1869; 0.0003 0.1669 0.4385; 0.1648 0.4181 0.4378; 0.0002 0.0009 0.6890; 0.1669 0.2502 0.6888; 0.0001 0.1669 0.9380; 0.1666 0.4172 0.9388; 0.9996 0.5002 0.1881; 0.1662 0.7497 0.1875; 0.9985 0.6648 0.4392; 0.1591 0.9125 0.4359; 0.9999 0.4994 0.6896; 0.1650 0.7512 0.6893; 0.0001 0.6661 0.9386; 0.1655 0.9162 0.9405; 0.3325 0.9997 0.1885; 0.5008 0.2488 0.1887; 0.3325 0.1748 0.4347; 0.5008 0.4182 0.4394; 0.3322 0.9982 0.6966; 0.5000 0.2421 0.6861; 0.3332 0.1672 0.9398; 0.4996 0.4166 0.9465; 0.3327 0.5002 0.1900; 0.4983 0.7495 0.1876; 0.3330 0.6674 0.4385; 0.5077 0.9128 0.4360; 0.3259 0.5039 0.6861; 0.5005 0.7496 0.6897; 0.3324 0.6665 0.9385; 0.5007 0.9167 0.9403; 0.6674 0.0000 0.1878; 0.8335 0.2492 0.1877; 0.6673 0.1661 0.4381; 0.8338 0.4151 0.4383; 0.6677 0.9983 0.6893; 0.8332 0.2497 0.6890; 0.6667 0.1663 0.9384; 0.8338 0.4162 0.9392; 0.6678 0.4993 0.1905; 0.8353 0.7513 0.1885; 0.6682 0.6661 0.4346; 0.8337 0.9173 0.4391; 0.6743 0.5042 0.6872; 0.8344 0.7514 0.6895; 0.6672 0.6668 0.9414; 0.8337 0.9173 0.9389"}}, "run_times": ["one phase's search with PET-MAD, and its r²SCAN+rVV10 relaxations in our DFT code, 6 runs (96 atoms): 149 to 211 s each on 8 vCPUs (AMD EPYC, Intel Xeon).", "one route's r²SCAN+rVV10 relaxations and elastic bands in our DFT code, with starts and steps from PET-MAD (96 atoms): 754 s on 8 vCPUs (AMD EPYC).", "r²SCAN+rVV10 single points in our DFT code, with a search for lower electronic states and Bader charges (96 atoms): 714 s on 8 vCPUs (AMD EPYC).", "the phases, bands and saddle relaxed again in r²SCAN, in our DFT code, with steps from PET-MAD (96 atoms): 607 s on 8 vCPUs (AMD EPYC).", "r²SCAN single points in our DFT code, with a search for lower electronic states (96 atoms): 305 s on 8 vCPUs (Intel Xeon).", "the phases, bands and saddle relaxed again in PBEsol, in our DFT code, with steps from PET-MAD (96 atoms): 441 s on 8 vCPUs (Intel Xeon).", "PBEsol single points in our DFT code, with a search for lower electronic states (96 atoms): 177 s on 8 vCPUs (Intel Xeon).", "the phases, bands and saddle relaxed again in LDA, in our DFT code, with steps from PET-MAD (96 atoms): 569 s on 8 vCPUs (Intel Xeon).", "LDA single points in our DFT code, with a search for lower electronic states (96 atoms): 129 s on 8 vCPUs (AMD EPYC).", "HSE06 single points in our DFT code, with a search for lower electronic states (96 atoms): 2,392 s on 16 vCPUs (Intel Xeon)."]}